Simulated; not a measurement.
{"formula": "BaGa4Se7", "space_group": "Pc", "property": "surface energy and band edges", "of": {"face": "(0 1 0)", "termination": "half a plane of Se, with BaGaSe at 0.86 Å beneath it as cut"}, "method": {"name": "r²SCAN+rVV10 on a slab, with HSE06 for the band edges that are marked so", "program": "dft", "known_error": "In our tests on ten faces, ionisation energies were on average 0.4 eV off in HSE06 and 0.8 in r²SCAN, and up to 1.1 and 1.7 too low (MgO), and seven faces' affinities 0.3 and 0.4 eV off on average, and up to 0.9 and 1.2; the surface energy is untested."}, "notes": ["The band edges are the crystal's own, and leave out the face's states in the gap.", "The cut leaves half of one plane on each side, and a face that ends in a whole plane can have very different values.", "The slab is bare and stoichiometric. A learned potential (PET-OMat) chose its cut and starting positions, from which r²SCAN+rVV10 relaxed it, with its middle held. A reconstruction may have been missed.", "The remaining notes are on the crystal's structure and ground state.", "The gap in r²SCAN+rVV10 is typically 20 to 30% too narrow, by our tests."], "caution": "Some of these results are doubtful; see the notes after them.", "structure": {"cell": {"a": 7.648, "b": 6.523, "c": 14.711, "beta": 121.09}, "sites": [["Ba", "2a", 0, 0.1457, 0], ["Ga", "2a", 0.0737, 0.3431, 0.3194], ["Ga", "2a", 0.3287, 0.1359, 0.8219], ["Ga", "2a", 0.558, 0.3351, 0.3059], ["Ga", "2a", 0.5669, 0.4896, 0.0471], ["Se", "2a", 0.2387, 0.3928, 0.5048], ["Se", "2a", 0.2366, 0.481, 0.7373], ["Se", "2a", 0.4673, 0.0097, 0.2231], ["Se", "2a", 0.5622, 0.1339, 0.0082], ["Se", "2a", 0.7492, 0.4696, 0.7429], ["Se", "2a", 0.7826, 0.3514, 0.4929], ["Se", "2a", 0.9968, 0.0041, 0.7672]], "relaxed_in": "r²SCAN+rVV10", "starting_structure": "a measured one from the Crystallography Open Database", "slab": {"atoms": 72, "thickness_A": 19.6, "surface_cell": {"a": 7.65, "b": 12.6, "gamma": 89.8}}}, "values": {"surface_energy_J_per_m2": 0.59, "ionisation_energy_eV": 6.16, "electron_affinity_eV": 4.04, "ionisation_energy_hse06_eV": 6.45, "electron_affinity_hse06_eV": 3.84, "gap_at_face_eV": 1.56, "filled_surface_states_above_valence_top_eV": 0.32, "empty_surface_states_below_conduction_bottom_eV": 0.24, "tensile_surface_stress_averaged_over_directions_N_per_m": 0.4, "outer_atoms_move_out_from_slab_middle_A": {"Se": {"least": -0.13, "greatest": 0.26}}}, "ground_state": {"method": "r²SCAN+rVV10", "program": "dft", "energy_above_hull_meV_per_atom": 2, "magnetic_order": "none"}, "notes_on_the_results": {"notes": ["Relaxing forms new Ga–Se bonds of 2.46 Å in place of severed ones.", "It moves Se atoms by up to 1.9 Å, so the values are of a face that has rearranged, and may no longer end as it was cut.", "The cut breaks 4.2 Ga–Se (2.37 to 2.39 Å) and 2.1 Ba–Se (3.62 Å) bonds per nm², besides 6.2 Ba–Se (3.94 to 4.13 Å) contacts, for the two new faces together.", "Another cut of this face gives 0.64 J/m²."]}, "run_times": {"this_property": ["The learned potential PET-OMat, first guess at the structure, which DFT may not use (24 atoms): 14 s on 4 vCPUs (AMD EPYC).", "The learned potential PET-OMat, screening and relaxations of candidate slabs, 7 runs: from 1.7 min (at most 128 atoms, 1 face) to 10 min (at most 128 atoms, 12 faces) on 16 vCPUs, summing to 29 min.", "r²SCAN+rVV10 single point, 37 runs: from 11 s (48 atoms, 2 k-points, cell with vacuum) to 13 min (120 atoms, 24 k-points, cell with vacuum) on 16 vCPUs (AMD EPYC), summing to 98 min.", "r²SCAN+rVV10 relaxation in a fixed cell, 7 runs (cell with vacuum): from 70 s (48 atoms, 6 k-points, 7 steps) to 5.7 min (72 atoms, 15 k-points, 6 steps) on 16 vCPUs (AMD EPYC), summing to 17 min.", "r²SCAN+rVV10 single point with band energies, 3 runs (72 atoms, bands at 17 k-points, cell with vacuum): from 3.5 min (6 k-points) to 7.3 min (32 k-points) on 16 vCPUs (AMD EPYC), summing to 15 min.", "r²SCAN+rVV10 single point with band energies (24 atoms, 18 k-points, bands at 1 k-point): 23 s on 4 vCPUs (AMD EPYC).", "HSE06 single point with band energies (24 atoms, 18 k-points, bands at 3 k-points): 47 s on 32 vCPUs (AMD EPYC).", "HSE06 single point, 3 runs (48 atoms, cell with vacuum): from 88 s (2 k-points) to 9.3 min (6 k-points) on 16 vCPUs (AMD EPYC), summing to 12 min.", "Together these used 46 vCPU-hours.", "These runs were for 10 cuts of its faces together."]}}